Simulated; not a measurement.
{"molecule": "Hf(NMe2)3(NEtMe)", "what": "The cross section and rate for the ionisation of tris(dimethylamido)(ethylmethylamido)hafnium by electrons, with its polarisability, in the gas", "formula": "C9H26HfN4", "ligands": {"NMe2": "dimethylamido", "NEtMe": "ethylmethylamido"}, "about": "Each species is calculated as one molecule in vacuum, in its lowest form found. Molecules are chosen to fill series, and some have never been made.", "series": ["The ions of Hf(NMe2)3X, in the gas", "The ions of Hf(NMe2)ₙ(NEtMe), in the gas", "The ions of Hf(NMe2)₄₋ₙ(NEtMe)ₙ, in the gas"], "method": {"structure": "The lowest form found of the neutral, a singlet, from starts that the learned potential OrbMol-v2 proposed. It was relaxed in ωB97X-D3(BJ), in PySCF.", "cross_section": "The binary-encounter-Bethe (BEB) model of Kim and Rudd (Phys. Rev. A 50, 3954), a formula with no fitted constant, on the binding and kinetic energies of Hartree–Fock orbitals from PySCF 2.15.1. Those are in def2-TZVP. The level with the largest share (87%) of the orbital that ωB97X-D3(BJ)'s ion lacks is moved to ωB97M-V's vertical ionisation energy, as is any that lies above that, and the others keep Hartree–Fock's energies, which are often too deep. The rates depend strongly on those levels, so they're rougher than the peak. It's the total over all the ions that a collision gives, but leaves out excitation followed by autoionisation. Orbitals of like energies are listed together. Atoms beyond Ne have that basis uncontracted, and SBKJC core potentials, after Huo and Kim (Chem. Phys. Lett. 319, 576). Ionisation from those cores is left out.", "on_G₀W₀'s_levels": "The same sum, on ωB97X-D3(BJ)'s orbitals in that basis, with their binding energies from PySCF's G₀W₀ (density-fitted, by analytic continuation), and with no level moved. Each estimates a band of the photoelectron spectrum, without spin–orbit coupling, though beyond about 20 eV a real band often breaks up into satellites. Levels that DFT puts deeper than 40 eV only keep DFT's energies, and are marked so. A level's make-up is Löwdin's, in the free atoms' orbitals.", "dipole_and_polarisability": "ωB97M-V without its VV10 term, in PySCF, with all electrons in x2c-TZVPPall and diffuse functions. The polarisability is the electronic part alone, from the dipole in small static fields."}, "checks_against_measurements": ["On 1 measured peak cross section of a transition metal's compound, BEB on Hartree–Fock's levels is off by 0.30 Å² (2.0%), but that is too few to judge. BEB on G₀W₀'s levels is off by 9.7%.", "The rates, and the cross sections away from the peak, aren't checked.", "On 23 measured first photoelectron bands of transition metals' compounds (mostly closed shells), G₀W₀ is off by a mean of 0.25 eV (2.6%) and at most 0.7 eV, which passes the limit of 5% that was set beforehand. Their deeper levels aren't checked.", "On 16 measured polarisabilities (of hydrides, halides, three metallocenes and OsO4), ωB97M-V is off by a mean of 0.31 Å³ (3.6%), which passes the limit of 6% that was set beforehand, as do its trends. It had no case like this one, so this counts as unchecked."], "vertical_ionisation_energy_eV": {"ωB97M-V": 7.52, "PBE0-D3(BJ)": 7.06, "r²SCAN-D4": 6.77, "B2GP-PLYP-D3(BJ)": 7.47}, "Hartree–Fock_orbitals_[binding_eV,kinetic_eV,electrons]": [[8.8, 40.5, 4, "moved to the ionisation energy"], [9.2, 39.3, 2], [9.5, 37.9, 2], [12.1, 41.8, 6], [12.4, 38.9, 2], [13.3, 29.1, 2], [13.5, 34.9, 6], [13.7, 33.7, 2], [14.3, 28.4, 6], [14.4, 27.2, 2], [15.4, 27.1, 2], [16.0, 33.5, 6], [16.4, 28.0, 8], [16.7, 28.5, 6], [17.2, 24.8, 2], [17.2, 27.5, 2], [21.6, 37.3, 2], [22.1, 39.5, 6], [24.0, 38.2, 2], [25.5, 36.6, 6], [27.3, 36.6, 2], [31.6, 46.7, 8], [44.1, 42.7, 6], [80.5, 33.1, 2], [305.8, 436.0, 18], [422.1, 601.9, 8]], "BEB_cross_section_Å²": {"8 eV": 0.208, "10 eV": 1.29, "12 eV": 2.67, "15 eV": 5.83, "20 eV": 13.7, "30 eV": 25.7, "50 eV": 35.9, "70 eV": 38.2, "100 eV": 37.4, "200 eV": 29.8, "500 eV": 17.5, "1000 eV": 10.6}, "its_peak": {"eV": 76, "Å²": 38.3}, "BEB_rate_coefficient_for_Maxwellian_electrons_m³_per_s": {"kT = 2 eV": {"value": 1.6e-15, "with_the_methods'_highest_and_lowest_ionisation_energies": [1.6e-15, 2.3e-15]}, "kT = 3 eV": {"value": 9.7e-15, "with_the_methods'_highest_and_lowest_ionisation_energies": [9.7e-15, 1.2e-14]}, "kT = 5 eV": {"value": 5.4e-14, "with_the_methods'_highest_and_lowest_ionisation_energies": [5.4e-14, 6.1e-14]}, "kT = 10 eV": {"value": 2.6e-13, "with_the_methods'_highest_and_lowest_ionisation_energies": [2.6e-13, 2.8e-13]}}, "on_G₀W₀'s_levels": {"G₀W₀_levels_[binding_eV,kinetic_eV,electrons,make-up]": [[7.8, 41.6, 4, "72% N 2p"], [8.1, 40.1, 2, "64% N 2p"], [8.5, 38.6, 2, "60% N 2p"], [10.8, 43.4, 6, "44% N 2p, 20% C 2p"], [11.2, 40.0, 2, "42% N 2p, 23% C 2p"], [12.4, 29.7, 2, "52% C 2p, 44% H 1s"], [12.5, 36.1, 4, "58% C 2p, 28% H 1s"], [12.8, 34.0, 4, "52% C 2p, 32% H 1s"], [13.2, 31.0, 2, "53% C 2p, 36% H 1s"], [13.5, 28.0, 6, "59% C 2p, 38% H 1s"], [14.3, 27.7, 2, "59% C 2p, 32% H 1s"], [14.7, 34.1, 6, "49% C 2p, 26% N 2p"], [15.1, 28.6, 10, "52% C 2p, 24% H 1s"], [15.3, 27.1, 2, "52% C 2p, 25% H 1s"], [15.5, 31.2, 2, "51% C 2p, 23% N 2p"], [15.7, 25.0, 2, "57% C 2p, 25% H 1s"], [15.7, 27.6, 2, "47% C 2p, 22% H 1s"], [19.4, 40.0, 6, "31% H 1s, 25% C 2p"], [19.6, 40.0, 2, "32% H 1s, 22% C 2p"], [21.2, 39.3, 2, "38% C 2s, 33% H 1s"], [22.5, 37.8, 6, "48% C 2s, 32% H 1s"], [23.8, 37.6, 2, "53% C 2s, 26% H 1s"], [26.8, 47.3, 8, "40% N 2s, 28% C 2s"], [39.1, 42.7, 6, "96% Hf 5p"], [71.9, 33.5, 2, "96% Hf 5s", "DFT's"], [279.8, 435.5, 18, "99% C 1s", "DFT's"], [391.1, 601.4, 8, "100% N 1s", "DFT's"]], "BEB_cross_section_Å²": {"8 eV": 0.0849, "10 eV": 1.54, "12 eV": 3.4, "15 eV": 7.7, "20 eV": 17.4, "30 eV": 31.0, "50 eV": 41.7, "70 eV": 43.8, "100 eV": 42.3, "200 eV": 33.3, "500 eV": 19.4, "1000 eV": 11.7}, "its_peak": {"eV": 72, "Å²": 43.8}, "BEB_rate_coefficient_for_Maxwellian_electrons_m³_per_s": {"kT = 2 eV": 1.9e-15, "kT = 3 eV": 1.2e-14, "kT = 5 eV": 6.7e-14, "kT = 10 eV": 3.2e-13}, "agreement": "Its first level, at 7.77 eV, is 3% above ωB97M-V's vertical ionisation energy without its spin–orbit shift. Its peak is 14% above that on Hartree–Fock's levels, and its rate at kT = 3 eV is 26% above theirs."}, "in_ωB97M-V": {"dipole_moment_D": 0.39, "mean_polarisability_Å³": 29.0}, "atoms_in_ωB97X-D3(BJ)_Å": "Hf 0.000 0.000 0.000; C -0.293 -0.269 3.073; N 0.290 0.475 1.977; C 1.064 1.614 2.424; H -0.974 0.356 3.685; H 0.481 -0.677 3.755; H -0.883 -1.122 2.697; H 1.481 2.162 1.562; H 1.915 1.310 3.068; H 0.452 2.329 3.010; C -3.002 -0.232 -1.005; N -1.864 -0.804 -0.319; C -2.125 -2.139 0.181; H -2.762 0.773 -1.386; H -3.884 -0.138 -0.340; H -3.313 -0.849 -1.873; H -2.416 -2.836 -0.630; H -1.221 -2.561 0.656; H -2.935 -2.155 0.938; C 1.159 -2.298 -1.619; N 1.370 -1.450 -0.464; C 2.598 -1.756 0.238; H 1.109 -3.371 -1.342; H 0.207 -2.045 -2.119; H 1.967 -2.189 -2.369; H 2.622 -2.808 0.588; H 2.708 -1.108 1.121; H 3.489 -1.609 -0.406; C 1.985 1.110 -2.736; C 1.067 2.192 -2.185; N 0.237 1.705 -1.105; C -0.685 2.708 -0.600; H 2.647 0.714 -1.950; H 2.611 1.506 -3.551; H 1.400 0.266 -3.134; H 1.675 3.054 -1.838; H 0.430 2.585 -3.004; H -1.291 2.302 0.235; H -1.399 3.053 -1.374; H -0.161 3.599 -0.202", "run_times": ["ωB97X-D3(BJ) relaxations of a neutral species, with its vibrations, and its single points in four functionals and with spin–orbit coupling, and its ions at that structure, its Hartree–Fock orbitals and its dipole in small fields, in PySCF (40 atoms): 2,975 s on 32 vCPUs (AMD EPYC).", "ωB97X-D3(BJ) single points of a neutral and its cation, with the neutral's Hartree–Fock orbitals and G0W0 levels, in PySCF (40 atoms): 605 s on 32 vCPUs (AMD EPYC)."]}